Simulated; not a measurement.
{"formula": "KAgTeCl6", "space_group": "P312", "property": "Bader charges", "method": {"name": "r²SCAN+rVV10, with Bader's analysis of the density", "program": "our DFT code", "known_error": "In our tests on over 100 crystals, our DFT code's and VASP's mean charges of an element differed by 0.01 e in the median, and by about 0.3 e at most, in perchlorates, where our DFT code's match a calculation with all the electrons."}, "notes": ["A Bader charge is not an oxidation state: in a salt it's usually smaller, and in an alloy it also counts how the atoms share the space.", "Our own script averages the atoms' charges, and gives any maximum of the density on a bond between two like atoms of a non-metal or metalloid to those atoms.", "The values leave out spin–orbit coupling.", "The remaining notes are on the crystal's structure and ground state.", "r²SCAN+rVV10 puts Cu's and Ag's filled d levels too high, so such a compound's gap is typically 1 to 2 eV too narrow, and can close.", "With spin–orbit coupling a gap in r²SCAN+rVV10 is usually too narrow, so it needn't be nearer the real one than the gap without."], "structure": {"cell": {"a": 6.923, "c": 6.423}, "sites": [["K", "1a", 0, 0, 0], ["Ag", "1d", "1/3", "2/3", 0.5], ["Te", "1f", "2/3", "1/3", 0.5], ["Cl", "6l", 0.378, 0.019, 0.7295]], "relaxed_in": "r²SCAN+rVV10", "starting_structure": "a calculated one from the Alexandria database"}, "values": {"mean_charges_e": {"K": 0.87, "Ag": 0.64, "Te": 1.85, "Cl": -0.56}, "mean_basin_volumes_Å3": {"K": 21.8, "Ag": 19.6, "Te": 17.3, "Cl": 33.5}}, "ground_state": {"method": "r²SCAN+rVV10", "program": "our DFT code", "energy_above_hull_meV_per_atom": 40, "magnetic_order": "none"}, "notes_on_the_results": {"notes": ["The basins leave out 3% of the cell, where the density is under 0.001 electrons per bohr³.", "The remaining notes are on the crystal's structure and ground state.", "The crystal's relaxation began in space group P1 with 9 atoms in the primitive cell, and ended within 0.03 Å of the higher symmetry of space group P312."]}, "run_times": {"this_property": ["Our DFT code, r²SCAN+rVV10 single point with Bader charges (9 atoms, 180 k-points): 31 s on 16 vCPUs (Intel Xeon)."]}}